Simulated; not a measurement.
{"formula": "AuInSnS3", "space_group": "Cmcm", "property": "lattice thermal conductivity", "of": {"temperature_K": 300}, "method": {"name": "harmonic phonons by finite displacements in r²SCAN", "program": "Our DFT code for the forces and phonopy 4.13 for the interpolation, with our own scripts for the force constants and sums", "known_error": "In our tests of r²SCAN, 11 of 136 crystals with a measured structure had an imaginary mode, and in 7 crystals whose lowest mode was at 20i to 73i cm⁻¹, VASP's lay within 9 cm⁻¹ of it."}, "notes": ["Wavevectors q are in the reciprocal axes of the conventional cell. After ≡ comes the shortest equivalent one.", "The values leave out spin–orbit coupling."], "values": {"conductivity_W_per_m_K": null}, "structure": {"cell": {"a": 3.842, "b": 14.207, "c": 10.196}, "sites": [["Au", "4c", 0, 0.3435, 0.25], ["In", "4a", 0, 0, 0], ["Sn", "4c", 0, 0.6844, 0.25], ["S", "4c", 0, 0.0548, 0.25], ["S", "8f", 0, 0.3747, 0.0248]], "relaxed_in": "r²SCAN", "starting_structure": "a calculated one from the Open Quantum Materials Database"}, "ground_state": {"method": "r²SCAN", "program": "our DFT code", "energy_above_hull_meV_per_atom": 23, "magnetic_order": "none"}, "notes_on_the_results": {"notes": ["No conductivity was calculated, since the Boltzmann equation needs every phonon to be real.", "There are imaginary modes at 1 of the 6 wavevectors that were calculated. The lowest calculated mode is 8i cm⁻¹ at the zone-boundary point q = (1, 0, 0) ≡ (0, 1, 0). It has 41% of its kinetic energy on Sn, 36% on In, 13% on Au and 10% on S. So the crystal would probably distort at 0 K, unless zero-point motion prevents it. Heat can make such a structure stable, which harmonic phonons can't show. The interpolation between the waves goes down to 22i cm⁻¹, which may be its own error.", "The remaining notes are on the crystal's structure and ground state.", "At its size, the gap in r²SCAN is typically 20 to 40% too narrow, by our tests, and can be under half the real one."]}, "run_times": {"this_property": ["Our DFT code, r²SCAN single point (12 atoms, 192 k-points): 26 s on 4 vCPUs (AMD EPYC).", "Our DFT code, r²SCAN single point, 54 runs: from 16 s (12 atoms, 192 k-points) to 53 s (24 atoms, 96 k-points) on 16 vCPUs (AMD EPYC), summing to 31 min.", "Our DFT code, r²SCAN DFPT permittivity and Born charges with their ground state (12 atoms, 96 k-points, 324-point k-mesh for the density and further k-points of its own for the field's response): 2.5 min on 16 vCPUs (AMD EPYC).", "phonopy, phonon spectrum and thermal properties from given force constants (12 atoms): 3 s on 4 vCPUs (AMD EPYC).", "phonopy, phonon density of states from given force constants (12 atoms): 2 s on 4 vCPUs (AMD EPYC).", "Together these used 9.0 vCPU-hours."]}}